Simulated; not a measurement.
{"material": "amorphous Zr₀.₆Al₀.₄O₁.₈ on GaN", "family": "amorphous insulators on GaN and silicon carbide", "design": {"channel": "GaN", "host": "Zr", "guest": "Al", "share": 0.4, "nitrogen": 0}, "what": "band alignment of amorphous Zr₀.₆Al₀.₄O₁.₈ on GaN(0001)", "method": "The line-up is the mean of 10 stacks in r²SCAN, and the insulator's edges are the median of 6 vibrating cells in dielectric-dependent PBE0. All were quenched with the learned potential PET-MAD. The channel's edges are HSE06's, with spin–orbit coupling. The code is our DFT code, but for the channel's lattice and spin–orbit shift and the permittivity, which are VASP's. The interfaces are abrupt, with no interlayer. A stack has a gap if r²SCAN gives it over 0.3 eV at its one k-point. The others are averaged in, and the barriers are unsound if they are the majority. The optical permittivity is from r²SCAN in VASP.", "check_against_measurements": {"summary": "Barriers for holes were compared with 18 photoemission values from three groups, mostly of simple oxides on GaN. A change of insulator within one group's values was 0.63 eV off, against 1.03 eV for predicting no change, but among the metal oxides alone it was hardly better than predicting no change. Barriers for electrons failed the same check (1.6 eV off, no better than no change), and oxynitrides, the interface's own dipole and the other properties are unchecked.", "properties": {"barrier for holes": {"bar": "missed, with an error in a change of 0.63 eV, where 0.5 was allowed and predicting no change gives 1.03", "least_change_taken_as_resolved": "0.65 eV"}}, "failed": {"barrier for electrons": "an error in a change of 1.63 eV, against a bar of 0.50 and 1.60 for predicting no change"}}, "known_limit": "Against 12 measured cases on GaN and SiC, ten of this method's conduction edges were within about 0.8 eV, as often high as low. MgO's was about 3 eV too low, and that of an oxide of Al and Ti 1.5 eV too high. So a change in the barrier for electrons between insulators was no better than predicting none.", "caveats": ["By our own rule, a cell is partly crystallised if its cations' strongest Bragg peak is over half a perfect crystal's. Glassy ones have 0.15 to 0.4 of it, and some lie between.", "The hybrid's gaps of these glasses can miss those of real films by about 2 eV either way. Silica's is 9.9 eV against a measured 8.9 (Afanas'ev and Stesmans, 2000), and MgO's barriers on GaN are 2.3 eV for holes and 0.1 for electrons, against a measured 1.2 and 2.8 (Supardan and colleagues, 2019)."], "against_photoemission": "This very pair wasn't compared. In the check's ZrO₂ on GaN, the insulator's conduction edge over the channel's valence edge is 0.32 eV below one group's measured value, and the barrier for holes is 0.75 eV above one group's measured value. This design may miss by another amount.", "percent_of_stacks_with_a_gap": 100.0, "channel_gap_ev": 3.154, "values": {"electron_barrier_ev": 1.67, "hole_barrier_ev": 1.256, "insulator_gap_ev": 6.08, "density_g_cm3": 4.509, "optical_permittivity": 3.832}, "standard_errors_of_sampling": {"electron_barrier_ev": 0.101, "hole_barrier_ev": 0.076, "insulator_gap_ev": 0.079, "density_g_cm3": 0.056, "optical_permittivity": 0.043}, "partly_crystallised_but_counted_with_the_rest": {"stacks": "0 of 10", "cells_of_the_glass": "0 of 6"}, "definitions": "The barrier for holes is the channel's valence edge less the insulator's, and that for electrons is the insulator's conduction edge less the channel's. By our own rule, the glass's valence edge passes over one filled level for every 20 anions, which in oxides usually puts it 0.2 to 0.7 eV under the highest, and with nitrogen can put it further. Its conduction edge passes over up to as many empty levels that are spread over fewer than ten atoms.", "run_times": ["r²SCAN and HSE06 on the channel's crystal in our DFT code (4 atoms): 11 s on 16 vCPUs (Intel Xeon).", "melt, quench and vibrations of the glass with PET-MAD, 6 runs (112 atoms): 2,454 to 3,212 s each on 4 vCPUs (AMD EPYC).", "r²SCAN relaxation of the glass in our DFT code, 6 runs (112 atoms): 98 to 473 s each on 16 vCPUs (AMD EPYC, Intel Xeon).", "levels of the glass in our DFT code, once with HSE06 and twice with dielectric-dependent PBE0, 6 runs (112 atoms): 279 to 484 s each on 16 vCPUs (AMD EPYC, Intel Xeon).", "melt and quench of the insulator on the channel with PET-MAD, 10 runs (289 atoms): 643 to 2,499 s each on 16 vCPUs (AMD EPYC, Intel Xeon).", "r²SCAN relaxation of the stack in our DFT code, 10 runs (379 atoms): 356 to 819 s each on 16 vCPUs (AMD EPYC, Intel Xeon)."]}